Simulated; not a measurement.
{"formula": "Li6SeBr2Cl2", "space_group": "C2/m", "property": "effective masses", "method": {"name": "r²SCAN without spin–orbit coupling or phonons, as the bare bands' conductivity masses, averaged over each edge's carriers at 300 K", "program": "The DFT code and BoltzTraP2 26.3.1", "known_error": "We have no test on bands as narrow as its holes', whose masses depend strongly on the functional, and whose real carriers often hop as small polarons, while in our tests the electrons' masses of 12 semiconductors were 8% off HSE06's."}, "notes": ["A carrier's mass is the harmonic mean over directions.", "The distance to the next band is the least at one k-point, among the states within 0.1 eV of the edge.", "Values are capped at 50 mₑ. A heavier mass is only rough, and the interpolation's noise can make it far too light.", "Coordinates of k are in the reciprocal axes of the conventional cell.", "The remaining notes are on the crystal's structure and ground state.", "The gap in r²SCAN is typically 20 to 30% too narrow, by our tests."], "values": {"electron_mass_mₑ": 0.48, "electron_masses_by_direction_mₑ": {"at 4° from [101]": 0.46, "along b": 0.48, "along [10−1]": 0.51}, "electron_density_of_states_mass_mₑ": 0.47, "effective_density_of_conduction_states_at_300_K_per_cm3": 8.1e+18, "conduction_bottom_at": "Γ", "distance_to_the_next_conduction_band_eV": 1.66, "hole_mass_mₑ": 4.7, "hole_masses_by_direction_mₑ": {"along a": 2.2, "along b": 5.7, "normal to the ab plane": "over 50"}, "hole_density_of_states_mass_mₑ": 6.8, "effective_density_of_valence_states_at_300_K_per_cm3": 4.5e+20, "valence_top_at": "zone-boundary point k = (0, 1, 0)", "distance_to_the_next_valence_band_eV": 0.05}, "structure": {"cell": {"a": 7.57, "b": 10.932, "c": 7.184, "beta": 120.51}, "sites": [["Li", "4i", 0.2455, 0, 0.8697], ["Li", "8j", 0.1553, 0.1837, 0.2448], ["Se", "2a", 0, 0, 0], ["Br", "4h", 0, 0.1997, 0.5], ["Cl", "4g", 0, 0.3451, 0]], "relaxed_in": "r²SCAN", "starting_structure": "a calculated one from the Alexandria database"}, "ground_state": {"method": "r²SCAN", "program": "dft", "energy_above_hull_meV_per_atom": 74, "magnetic_order": "none"}, "notes_on_the_results": {"notes": ["Holes, whose edge lies at the zone-boundary point k = (0, 1, 0): 2.19 mₑ along a, 5.70 along b and 190 normal to the ab plane, with a harmonic mean of 4.71. Their density-of-states mass, with all bands and valleys, is 6.81 mₑ. At the edge's own wavevector, the next band lies 0.22 eV lower. Among the states within 0.1 eV of the edge, that vertical distance falls to about 0.05 eV."]}, "run_times": {"this_property": ["r²SCAN single point with band energies, 5 runs (11 atoms, 36 k-points): from 7 s (bands at 128 k-points) to 29 s (bands at 320 k-points) on 16 vCPUs (Intel Xeon), summing to 74 s.", "BoltzTraP2, band interpolation and Boltzmann transport (11 atoms, 4 bands, 451 irreducible k-points): 8 s on 4 vCPUs (AMD EPYC).", "Together these used 20 vCPU-minutes."]}}